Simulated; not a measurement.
{"formula": "Zn3Sb4O6F6", "space_group": "I-43m", "property": "Seebeck coefficient against doping and temperature", "of": {"carriers": "holes"}, "method": {"name": "Boltzmann equation at a constant relaxation time, on HSE06's bands with spin–orbit coupling", "program": "The DFT code and BoltzTraP2 26.3.1", "known_error": "In our only tests with gaps over 1 eV in r²SCAN, on three oxides and TiCoSb, whose gaps reach 2.2 eV, it fell short of all 14 measured coefficients, typically by a third. Our tests had bands that were fitted to HSE06's levels at fewer k-points."}, "notes": ["Each mass is that of one parabolic band with as many holes and the same conductivity or Seebeck coefficient.", "While one sign of carrier conducts, the coefficient depends on how the relaxation time changes with energy, and not on its length. The second set of values has scattering in proportion to the density of states, which in doped crystals missed measurements by more, nearly always falling short, and sometimes had the wrong sign.", "Doping only moves the Fermi level in the static crystal's bands, which is crude at 10²¹ per cm³. Phonon drag and polarons are left out, and whether the crystal can be so doped or so heated isn't calculated.", "The remaining notes are on the crystal's structure and ground state.", "The gap in r²SCAN is typically 20 to 30% too narrow, by our tests."], "caution": "Some of these results are doubtful; see the notes after them.", "structure": {"cell": {"a": 8.167}, "sites": [["Zn", "6b", 0, 0.5, 0.5], ["Sb", "8c", 0.1608, 0.1608, 0.1608], ["O", "12e", 0.2498, 0, 0], ["F", "12d", 0.25, 0.5, 0]], "relaxed_in": "r²SCAN", "starting_structure": "a measured one from the Crystallography Open Database"}, "values": {"net_doping_per_cm3": [1e+18, 1e+19, 1e+20, 1e+21], "seebeck_coefficient_microvolt_per_K": {"300 K": [738, 540, 343, 156], "600 K": [800, 602, 403, 205], "900 K": [827, 629, 430, 231]}, "seebeck_coefficient_with_scattering_by_density_of_states_microvolt_per_K": {"300 K": [686, 487, 291, 108], "600 K": [774, 576, 378, 187], "900 K": [828, 630, 432, 238]}, "conductivity_over_relaxation_time_1e18_per_ohm_m_s": {"300 K": [0.0068, 0.068, 0.67, 6.0], "600 K": [0.0046, 0.046, 0.45, 4.2], "900 K": [0.0034, 0.034, 0.33, 3.1]}, "fermi_level_below_the_valence_band_top_eV": {"300 K": [-0.16, -0.1, -0.04, 0.03], "600 K": [-0.39, -0.27, -0.15, -0.02], "900 K": [-0.62, -0.44, -0.27, -0.08]}, "conductivity_mass_in_electron_masses": {"300 K": [4.1, 4.2, 4.2, 4.7], "600 K": [6.2, 6.2, 6.2, 6.8], "900 K": [8.4, 8.4, 8.4, 9.0]}, "seebeck_mass_in_electron_masses": {"300 K": [6.7, 6.7, 6.6, 6.5], "600 K": [5.4, 5.4, 5.3, 5.0], "900 K": [4.4, 4.4, 4.4, 4.2]}, "highest_power_factor_over_relaxation_time_1e10_W_per_m_K2_s": {"300 K": 15, "600 K": 18, "900 K": 17}, "doping_at_that_power_factor_per_cm3": {"300 K": 8e+20, "600 K": 1e+21, "900 K": 1e+21}, "seebeck_coefficient_at_that_power_factor_microvolt_per_K": {"300 K": 171, "600 K": 205, "900 K": 231}, "gap_of_these_bands_eV": 4.48}, "ground_state": {"method": "r²SCAN", "program": "dft", "energy_above_hull_meV_per_atom": 0, "magnetic_order": "none"}, "notes_on_the_results": {"notes": ["HSE06's levels were calculated at every k-point. A rough fit to them, from r²SCAN's bands, served only to choose the first of those k-points.", "The bands have a gap of 4.48 eV, against a gap of 3.50 eV in r²SCAN with spin–orbit coupling.", "Within 0.3 eV of their top, the valence bands have maxima at H (one valley, shared by 2 bands), at Γ (one valley, 0.12 eV lower) and at H (one valley, 0.16 eV lower). Valleys with a barrier of under 15 meV between them count as one. Where two bands cross, the interpolation can make the crossing look like a valley.", "The sums count the calculated bands' states within 1.2 eV of the band edges, with BoltzTraP2's limit on the Fermi function's argument (fd._FD_XMAX) set to 60. For the second set, our script finds the mean squared velocity at each energy in bins of 0.005 meV, on up to eight randomly shifted k-meshes.", "BoltzTraP2 interpolated the bands from 38 k-points that symmetry leaves distinct, and misses further points near the edges by about 1 meV. As a check, the sums were repeated with those further points in the interpolation, with other random shifts. That changes the given tables of Seebeck coefficients and conductivities by 2% or less, with a coefficient's size taken as at least 86 μV/K and at most 500.", "The highest power factor is sought among the dopings of 10¹⁷ to 10²¹ per cm³ that give the coefficient the carriers' own sign, and leave the Fermi level within 0.5 eV of the gap. At 600 and 900 K it is still rising at one of those limits."]}, "run_times": {"this_property": ["r²SCAN+SOC single point with band energies, 6 runs (19 atoms, 32 k-points): from 13 s (bands at 4 k-points) to 45 s (bands at 65 k-points) on 16 vCPUs (AMD EPYC), summing to 2.3 min.", "Gaussian-process model of a hybrid's correction to the bands, 5 runs: 1 to 3 s each on 4 vCPUs (Intel Xeon), summing to 9 s.", "HSE06+SOC single point with band energies, 9 runs (19 atoms, 3×3×3 k-mesh, bands at 6 k-points, light settings): 67 s to 1.8 min each on 32 vCPUs (AMD EPYC), summing to 15 min.", "HSE06+SOC single point with band energies, 3 runs (19 atoms, 3×3×3 k-mesh, bands at 38 k-points, light settings): 6.2 to 7.4 min each on 32 vCPUs (Intel Xeon), summing to 20 min.", "BoltzTraP2, band interpolation and Boltzmann transport, 2 runs (19 atoms, 16 bands): 41 s (58 irreducible k-points) and 43 s (38 irreducible k-points) on 4 vCPUs (Intel Xeon).", "BoltzTraP2, band interpolation and search for valleys (19 atoms, 16 bands, 38 irreducible k-points): 3 s on 4 vCPUs (Intel Xeon).", "Together these used 19 vCPU-hours."]}}